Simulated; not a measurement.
{"material": "amorphous Ta₈₅Al₁₅ oxide", "nominal_atomic_percent": {"Al": 4.48, "O": 70.15, "Ta": 25.37}, "how_its_cells_were_made": "The learned potential PET-MAD-S 1.6 cooled 6 melts of about 100 atoms (starting temperature 4200 to 4400 K) at 92 to 97 K/ps, with its pressure corrected to DFT's, to 45% of their starting temperature, and then to 300 K in a few ps. VASP, in r²SCAN+rVV10 without spin, then relaxed each glass's atoms and volume at 0 K. Springs kept the hot anions from pairing. So fast a quench leaves more disorder than a real glass has, and the composition may really crystallise or unmix.", "cell": "Number 6 of 6. One cell's values scatter about the glass's.", "atoms_in_the_cell": {"Al": 4, "O": 71, "Ta": 26}, "structure": {"method": "A learned potential's quench, last relaxed in r²SCAN+rVV10 by our DFT code.", "cubic_cell_side_angstrom": 11.04, "positions_angstrom": {"Al": [[9.37, 9.9, 0.18], [2.45, 5.46, 9.99], [1.43, 4.41, 1.75], [4.99, 4.24, 4.38]], "O": [[8.6, 7.32, 7.63], [10.57, 0.93, 5.69], [4.55, 5.7, 6.75], [6.86, 6.07, 9.75], [6.38, 1.29, 0.26], [1.49, 2.81, 1.05], [4.17, 0.78, 1.69], [2.33, 8.4, 10.76], [4.19, 5.31, 9.84], [5.2, 7.55, 8.21], [9.91, 3.68, 7.6], [10.72, 7.41, 6.06], [3.64, 3.6, 5.43], [5.06, 9.48, 6.55], [1.25, 5.33, 6.07], [8.83, 9.53, 1.82], [3.09, 9.62, 8.49], [6.87, 2.08, 2.53], [9.41, 2.22, 2.14], [4.88, 3.48, 7.9], [6.72, 8.07, 2.94], [8.43, 0.41, 3.77], [7.11, 4.82, 7.61], [1.33, 4.1, 9.72], [3.03, 10.59, 3.84], [3.78, 2.79, 10.95], [6.48, 3.67, 0.32], [4.83, 9.9, 10.41], [0.19, 3.06, 4.24], [10.78, 7.29, 1.07], [8.79, 8.71, 10.05], [2.0, 9.67, 1.74], [0.07, 0.18, 3.17], [4.58, 8.57, 4.42], [2.2, 4.56, 3.32], [8.67, 9.0, 4.89], [4.6, 9.04, 1.79], [6.83, 10.04, 8.64], [5.06, 0.87, 7.87], [2.06, 6.29, 8.52], [8.6, 2.5, 4.99], [0.73, 8.14, 3.22], [6.11, 10.67, 3.81], [2.33, 0.25, 10.6], [1.1, 9.87, 5.51], [8.97, 3.39, 10.58], [8.4, 6.64, 0.49], [0.69, 0.0, 8.24], [0.02, 9.85, 10.78], [10.78, 4.79, 2.04], [1.76, 2.33, 6.23], [1.94, 5.77, 0.64], [6.45, 3.47, 5.16], [6.82, 7.3, 5.81], [0.1, 2.02, 9.77], [7.21, 0.41, 6.05], [4.95, 6.05, 4.29], [8.86, 5.27, 5.67], [3.14, 0.31, 6.31], [9.29, 6.85, 3.71], [5.33, 6.24, 1.36], [10.05, 5.72, 9.55], [0.59, 8.35, 8.34], [2.72, 2.09, 8.53], [8.86, 0.55, 11.02], [4.78, 3.55, 2.73], [2.99, 7.15, 2.52], [5.01, 1.39, 5.1], [2.89, 7.73, 6.21], [7.8, 2.3, 7.95], [7.9, 4.98, 2.16]], "Ta": [[9.53, 6.12, 2.06], [6.91, 0.68, 7.8], [3.76, 2.2, 7.01], [1.92, 2.14, 10.39], [1.25, 9.85, 3.61], [4.47, 10.55, 5.0], [1.1, 0.46, 6.52], [5.07, 2.44, 1.2], [6.84, 5.46, 0.67], [7.78, 9.57, 3.35], [3.65, 10.28, 0.8], [8.21, 3.76, 6.54], [1.55, 7.68, 1.36], [8.92, 7.22, 5.67], [6.87, 1.6, 4.35], [1.31, 9.62, 9.47], [1.72, 3.93, 4.99], [1.39, 7.09, 7.01], [5.01, 7.43, 6.02], [10.42, 3.76, 9.39], [10.03, 1.64, 3.85], [8.12, 2.06, 0.7], [5.36, 5.27, 8.38], [4.93, 9.39, 8.58], [4.84, 7.41, 2.82], [8.64, 6.99, 9.45]]}}, "density": {"method": "The volume that VASP's r²SCAN+rVV10 gave after the learned potential's quench.", "known_error": "It was 4% from the measured density (root mean square) in 45 oxide glasses and dense films.", "g_per_cm3": 7.34}, "thermal_conductivity": {"method": "Calculated by the harmonic theory of Allen and Feldman, in r²SCAN+rVV10 without spin, by our plane-wave PAW DFT code. That relaxed the cell's atoms again at its volume, to 0.003 eV/Å, and found its force constants by perturbation theory, at 500 eV and Γ. They were interpolated to 4×4×4 wavevectors, with the long-ranged forces of the Born charges. A mode's diffusivity sums its couplings to the others by the heat flux, and we gave that sum's delta function a Gaussian's standard deviation of 1.1 meV, which is four spacings of the lower half of the modes. The modes have Bose–Einstein statistics, and the structure is frozen at every temperature. Anharmonicity, the long free paths of sound waves, any electrons' heat and a film's interfaces are left out.", "known_error": "It usually reads low, and it failed its check on films. For about 55 bulk oxide glasses at room temperature, it gave a median 0.8 of the measured value, and 0.65 to 1.1 for eight in ten. About a quarter of those were measured as diffusivities, which we multiplied by our own heat capacities. For 19 oxide and nitride films the median was 0.8 too, but that range was 0.5 to 1.6, and it predicted the changes between one laboratory's films no better than assuming none. In–Zn and In–Ga–Zn oxides read 0.45 to 0.75, and no oxide of Hf or Zr could be checked. Other temperatures are nearly unchecked, and the cold values can be much lower still, as Si₃N₄'s was at 100 K.", "at_300_k_w_per_m_k": 0.695, "along_x_y_and_z_at_300_k_w_per_m_k": [0.707, 0.672, 0.705], "by_temperature_w_per_m_k": {"100 K": 0.359, "150 K": 0.484, "200 K": 0.574, "250 K": 0.643, "300 K": 0.695, "400 K": 0.765, "500 K": 0.807, "600 K": 0.834}}, "dielectric_response": {"method": "Perturbation theory in r²SCAN+rVV10 by our DFT code, on a shifted 2×2×2 mesh, with the ions' part from the harmonic modes at Γ. One soft mode can dominate that part in a cell.", "known_error": "These weren't themselves checked against measurements. In 356 oxide cells both constants were a median 2% above those of a method in VASP, whose static constant erred by about 25% against measured oxides. That one was 1.6 to 1.8 times too high for five of nine films with much La or Zr, and only 0.4 to 0.6 of the four highest measured constants, those of Nb₂O₅, SrTa₂O₆, LaLuO₃ and a bismuth borate.", "electronic_dielectric_constant": 4.21, "static_dielectric_constant": 16.2, "mean_born_charges_e": {"Al": 3.5, "O": -2.41, "Ta": 6.04}}, "run_times": ["r²SCAN+rVV10 relaxation, perturbation theory with a field and Allen–Feldman sums in our DFT code (101 atoms): 621 s on 16 vCPUs (AMD EPYC)."]}